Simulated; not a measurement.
{"formula": "SrN2", "space_group": "I4/mmm", "property": "surface energy and work function", "of": {"face": "(1 0 1)", "terminations": ["N, with N at 0.65 Å beneath it as cut", "Sr, with N at 1.31 Å beneath it as cut"]}, "method": {"name": "r²SCAN on a slab", "program": "dft", "known_error": "In our r²SCAN tests on four faces of Fe and Ni, work functions were 0.25 to 1.0 eV too low, and Fe's mean surface energy matched measurement; other magnets' are untested."}, "notes": ["The slab was started in the crystal's magnetic order, and no other was tried at the face.", "The surface stress is rough: in our test on one face of a metal, it went from 0.8 to 1.9 N/m with the mesh and the thickness.", "The cut breaks 35.4 Sr–N (2.52 to 2.78 Å) bonds per nm², for the two new faces together.", "The slab's two sides differ, so its energy and stress are their means, and any pair of numbers is in the order of the terminations.", "The slab is bare and stoichiometric. A learned potential (PET-OMat) chose its cut and starting positions, from which r²SCAN relaxed it, with its middle held. A reconstruction may have been missed, and no other thickness was tried.", "The remaining notes are on the crystal's structure and ground state.", "The measured crystal that matches it was made under high pressure, and may be only metastable at normal pressure.", "r²SCAN makes azides too stable beside N₂. So an azide can seem stable though the real one would release energy by giving off N₂."], "caution": "The crystal's structure or ground state is in some doubt; see the notes after the results.", "values": {"mean_surface_energy_J_per_m2": 1.04, "work_function_eV": [3.71, 3.34], "mean_tensile_surface_stress_averaged_over_directions_N_per_m": -0.5, "outer_atoms_move_out_from_slab_middle_A": [{"N": -0.17}, {"Sr": -0.2}]}, "structure": {"cell": {"a": 3.832, "c": 6.302}, "sites": [["Sr", "2a", 0, 0, 0], ["N", "4e", 0, 0, 0.4001]], "relaxed_in": "r²SCAN", "starting_structure": "a measured one from the Crystallography Open Database", "slab": {"atoms": 24, "thickness_A": 13.1, "surface_cell": {"a": 3.83, "b": 7.38, "gamma": 90.0}}}, "ground_state": {"method": "r²SCAN", "program": "dft", "energy_above_hull_meV_per_atom": 0, "magnetic_order": "antiferromagnetic"}, "notes_on_the_results": {"notes": ["Another cut of this face gives 1.08 J/m².", "The remaining notes are on the crystal's structure and ground state.", "Only some starts reach its moments, and DFT often gives such a metal moments that the real one lacks, so this one's may not be real.", "The ground state's bands, in r²SCAN, touch or overlap only slightly, and that functional can close a real gap."]}, "run_times": {"this_property": ["The learned potential PET-OMat, first guess at the structure, which DFT may not use (6 atoms): 10 s on 4 vCPUs (AMD EPYC).", "The learned potential PET-OMat, screening and relaxations of candidate slabs, 3 runs (at most 96 atoms): from 37 s (1 face) to 4.6 min (13 faces) on 16 vCPUs (AMD EPYC), summing to 6.7 min.", "r²SCAN relaxation in a fixed cell, 4 runs (spin-polarised, cell with vacuum): from 13 s (12 atoms, 100 k-points, 4 steps) to 5.3 min (48 atoms, 30 k-points, 7 steps) on 16 vCPUs (AMD EPYC), summing to 6.9 min.", "r²SCAN single point, 8 runs (spin-polarised): from 9 s (6 atoms, 2,475 k-points) to 5.2 min (48 atoms, 60 k-points, cell with vacuum) on 16 vCPUs (AMD EPYC), summing to 8.8 min.", "r²SCAN single point with band energies, 2 runs (spin-polarised, cell with vacuum): 21 s (12 atoms, 225 k-points, bands at 23 k-points) and 52 s (24 atoms, 90 k-points, bands at 22 k-points) on 16 vCPUs (AMD EPYC).", "Together these used 6.3 vCPU-hours.", "These runs were for 4 cuts of its faces together."]}}